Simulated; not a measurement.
{"formula": "Sc4Ag3Au2", "space_group": "P-3m1", "property": "Bader charges", "method": {"name": "r²SCAN, with Bader's analysis of the density", "program": "our DFT code", "known_error": "In our tests on over 100 crystals, our DFT code's and VASP's mean charges of an element differed by 0.01 e in the median, and by about 0.3 e at most, in perchlorates, where our DFT code's match a calculation with all the electrons."}, "notes": ["Sites are numbered by element in the order of the structure's list, and are given only where an element's atoms differ by 0.05 e or more.", "A Bader charge is not an oxidation state: in a salt it's usually smaller, and in an alloy it also counts how the atoms share the space.", "Our own script averages the atoms' charges, and gives any maximum of the density on a bond between two like atoms of a non-metal or metalloid to those atoms.", "Electrons between the atoms, as in an electride, count as an atom's unless the density has a maximum there.", "The values leave out spin–orbit coupling."], "values": {"mean_charges_e": {"Sc": 1.57, "Ag": -0.89, "Au": -1.81}, "charges_of_unlike_sites_e": {"Sc1": 1.53, "Sc2": 1.61, "Ag1": -0.97, "Ag2": -0.85}, "mean_basin_volumes_Å3": {"Sc": 11.8, "Ag": 23.3, "Au": 29.1}}, "structure": {"cell": {"a": 4.734, "c": 9.03}, "sites": [["Sc", "2c", 0, 0, 0.3333], ["Sc", "2d", "1/3", "2/3", 0.1216], ["Ag", "1a", 0, 0, 0], ["Ag", "2d", "1/3", "2/3", 0.4907], ["Au", "2d", "1/3", "2/3", 0.8144]], "relaxed_in": "r²SCAN", "starting_structure": "a calculated one from the Alexandria database"}, "ground_state": {"method": "r²SCAN", "program": "our DFT code", "energy_above_hull_meV_per_atom": 79, "magnetic_order": "none"}, "run_times": {"this_property": ["Our DFT code, r²SCAN single point with Bader charges (9 atoms, 576 k-points): 36 s on 4 vCPUs (Intel Xeon)."]}}